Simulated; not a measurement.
{"formula": "Y3ZrPt12", "space_group": "P4/mmm", "property": "optical response and colour of a metal", "method": {"name": "r²SCAN", "program": "dft", "known_error": "In our tests on 21 metals, its reflectance near 633 nm missed the measured one by 4 percentage points in the median, but by 19 to 28 in copper, TiN and AuAl₂, and in an earlier test by 38 in VN."}, "notes": ["The spectrum is that of independent particles, without local fields or spin–orbit coupling. The free electrons' damping isn't calculated, but taken as 0.1 eV. The transitions between bands are smeared by 0.1 eV, and their lifetimes, which would smooth peaks and dips, are left out.", "A reflectance is a flat surface's at normal incidence, and the colour is that of its mirror reflection in daylight. They and ε are means over polarisations. The film is free-standing and has that mean ε, and the sunlight is AM1.5G. The sphere is far smaller than the wavelength, and a value for a range is a mean over photon energy.", "The lowest plasmon is taken as the first energy at which ε₁ rises through zero with an ε₂ under 2, or under 5 if that zero is sharp. The strongest peak of energy loss can lie far higher. Over 8 eV ε₁ often grazes zero, so the plasmon can be many eV wide, and another zero could have counted. Its energy hasn't been tested against measurement."], "values": {"unscreened_plasma_energy_of_free_electrons_eV": 4.11, "least_unscreened_plasma_energy_over_polarisations_eV": 3.92, "polarisation_of_plasmon_and_onset": "none, as they are those of the mean ε", "lowest_plasmon_eV": 12.94, "interband_onset_eV": null, "reflectance_percent": {"450 nm": 64, "550 nm": 61, "633 nm": 55, "650 nm": 54}, "permittivity_at_633_nm": {"ε1": 24, "ε2": 29}, "interband_ε2": {"0.5 eV": 18, "0.75 eV": 16, "1 eV": 11, "1.25 eV": 20, "1.5 eV": 17, "2 eV": 31, "3 eV": 22, "5 eV": 11}, "colour_CIELAB": {"L*": 82, "a*": -2, "b*": -3, "C*": 4}, "sunlight_absorbed_by_an_opaque_piece_percent": 45, "daylight_through_a_10_nm_film_percent": 10, "width_of_hyperbolic_range_eV": 0.0, "absorption_of_a_small_sphere_in_water_um2_per_um3": {"400 to 700 nm": 7.6, "700 to 1350 nm": 3.7}, "mean_interband_ε2_from_800_to_2500_nm": 16}, "structure": {"cell": {"a": 4.076, "c": 16.314}, "sites": [["Y", "1a", 0, 0, 0], ["Y", "2g", 0, 0, 0.2513], ["Zr", "1b", 0, 0, 0.5], ["Pt", "1c", 0.5, 0.5, 0], ["Pt", "1d", 0.5, 0.5, 0.5], ["Pt", "2h", 0.5, 0.5, 0.2536], ["Pt", "4i", 0, 0.5, 0.1264], ["Pt", "4i", 0, 0.5, 0.3807]], "relaxed_in": "r²SCAN", "starting_structure": "a calculated one from the Alexandria database"}, "ground_state": {"method": "r²SCAN", "program": "dft", "energy_above_hull_meV_per_atom": 1, "magnetic_order": "none"}, "notes_on_the_results": {"notes": ["The free electrons' plasma energy is 4.11 eV (4.2 across c and 3.9 along c). The mean ε₁ first rises through zero at 0.88 eV, but with an ε₂ of 15 that is too damped to count as a plasmon. The lowest zero that is sharp, or has little loss, is the plasmon at 12.94 eV.", "Up to 8 eV, the mean ε₂ of the transitions between bands has a local peak of 40 at 2.3 eV. It is already over 1 at 0.3 eV, the lowest energy that is looked at, so no onset is given. A clear window, in which it stays under 1 just above the plasmon, is looked for only where the plasmon lies under 5 eV.", "Between 0.5 and 5 eV, a small sphere of it in water absorbs with its most prominent peak at 0.89 eV, where its cross-section for each volume is 5.9 μm² per μm³ and ε is 0.53 + 14i for the polarisation that absorbs most. By 5 eV that cross-section has risen further, to 48. The sphere's plasmon needs ε₁ near −3.5 and a small ε₂.", "From 4.18 eV to 4.32 eV, ε₁ is negative for one polarisation and positive for another. But to count as hyperbolic it has to be larger in size than ε₂ in both, and no such range is 0.05 eV wide. Within that stretch it comes nearest at 4.24 eV, where ε is −0.61 + 13i across c and 0.19 + 13i along c."]}, "run_times": {"this_property": ["r²SCAN single point with independent-particle optics (16 atoms, 256 k-points, 128-point k-mesh for the optics, 293 bands, k·p interpolation between the k-points): 5.6 min on 4 vCPUs (AMD EPYC)."]}}